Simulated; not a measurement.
{"formula": "Ca3Mg2Al", "space_group": "Cmmm", "property": "relaxed structure and formation energy", "method": {"name": "r²SCAN", "program": "dft", "known_error": "On alloys and other crystals with few anions or none in our tests, it missed measured formation enthalpies by 0.05 eV per atom and volumes by 1.5% on average. Its competing phases and elements may have used any of our builds. Put on one zero, their energies agreed within 0.13 meV per atom in nine of ten, but about one magnetic run in fifty ended in another state."}, "notes": ["A learned potential took the relaxation's first steps, and DFT finished it. No distortion of lower symmetry was looked for, except any that an order of spins or orbitals brings, so the crystal may be unstable against one.", "The hull is built from a list of measured and predicted phases of these elements, in the same method. Most of those were relaxed by a learned potential and then loosely by DFT, which in a few left the potential's cell as it was.", "The states at the Fermi level are averaged over about 0.1 eV.", "A label such as Ca1 counts that element's sites, in the structure's order.", "The formation energy is relative to fcc Ca, hcp Mg and fcc Al."], "values": {"formation_energy_eV_per_atom": -0.129, "energy_above_hull_meV_per_atom": 43, "cohesive_energy_eV_per_atom": 2.34, "band_gap_eV": 0.0, "states_at_fermi_level_per_eV_per_atom": 0.64, "unenhanced_sommerfeld_coefficient_mJ_per_K2_per_mol_of_atoms": 1.52, "density_g_per_cm3": 1.86, "volume_Å3_per_atom": 29.11, "magnetic_order": "none", "dimensions_of_bonding": 3, "is_polar": false, "nearest_neighbours_Å": {"Ca–Al": 3.22, "Ca–Mg": 3.31}, "neighbours": {"Ca1": "2 Al at 3.22 Å, 6 Mg (2 at 3.31, 2 at 3.38 and 2 at 3.39 Å) and 5 Ca (1 at 3.81 and 4 at 3.90 Å)", "Ca2": "3 Al (2 at 3.28 and 1 at 3.31 Å), 5 Mg at 3.35 to 3.50 Å and 5 Ca (1 at 3.67, 2 at 3.73 and 2 at 3.90 Å)", "Mg1": "8 Ca (4 at 3.39 and 4 at 3.50 Å)", "Mg2": "8 Ca (4 at 3.31 and 4 at 3.35 Å)", "Mg3": "8 Ca (2 at 3.38, 2 at 3.39 and 4 at 3.44 Å)", "Al": "8 Ca (2 at 3.22, 4 at 3.28 and 2 at 3.31 Å)"}, "shortest_distances_of_other_pairs_Å": {"Mg–Al": 3.76, "Mg–Mg": 3.83}, "lowest_mixture_of_other_formulas": [{"formula": "CaMg2", "space_group": "P6_3/mmc", "share_of_atoms": 0.5, "formation_energy_eV_per_atom": -0.131, "structure_is_from": "the Materials Project"}, {"formula": "Ca8Al3", "space_group": "P-1", "share_of_atoms": 0.393, "formation_energy_eV_per_atom": -0.185, "structure_is_from": "the Materials Project"}, {"formula": "Ca4Al5", "space_group": "P6_3/mmc", "share_of_atoms": 0.107, "formation_energy_eV_per_atom": -0.315, "structure_is_by_analogy": true}], "energy_above_that_mixture_meV_per_atom": 43}, "structure": {"cell": {"a": 5.429, "b": 16.326, "c": 7.883}, "sites": [["Ca", "4k", 0, 0, 0.2586], ["Ca", "8n", 0, 0.3284, 0.2671], ["Mg", "2b", 0.5, 0, 0], ["Mg", "2c", 0.5, 0, 0.5], ["Mg", "4i", 0, 0.1653, 0], ["Al", "4j", 0, 0.1594, 0.5]], "relaxed_in": "r²SCAN", "before_relaxation": {"source": "a calculated one from the Alexandria database", "space_group": "Cmmm", "cell": {"a": 5.379, "b": 16.166, "c": 8.02}, "sites": [["Ca", "4k", 0, 0, 0.2594], ["Ca", "8n", 0, 0.3292, 0.2683], ["Mg", "2b", 0.5, 0, 0], ["Mg", "2c", 0.5, 0, 0.5], ["Mg", "4i", 0, 0.1667, 0], ["Al", "4j", 0, 0.1602, 0.5]]}}, "notes_on_the_results": {"notes": ["Another structure of this formula, one from Alexandria in space group P4/mmm, lies 6 meV per atom above the crystal.", "No lower state came from starting with parallel or opposed spins."]}, "run_times": {"relaxation_and_ground_state": ["The learned potential PET-MAD, first guess at the structure, which DFT may not use (12 atoms): 12 s on 4 vCPUs (Intel Xeon).", "r²SCAN single point, 3 runs (12 atoms): from 7 s (120 k-points, light settings) to 15 s (24 k-points, spin-polarised) on 4 vCPUs (AMD EPYC), summing to 30 s.", "r²SCAN single point, 8 runs: from 4 s (12 atoms, 120 k-points, spin-polarised, light settings) to 17 s (24 atoms, 80 k-points, spin-polarised, light settings) on 16 vCPUs, summing to 64 s.", "r²SCAN relaxation (12 atoms, 120 k-points, 4 steps): 11 s on 16 vCPUs (Intel Xeon).", "r²SCAN single point with band energies (12 atoms, 144 k-points, bands at 116 k-points): 8 s on 16 vCPUs (AMD EPYC).", "Together these used 25 vCPU-minutes."]}}